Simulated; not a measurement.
{"formula": "Ge2VSe4", "space_group": "R-3m", "property": "band gap", "method": {"name": "HSE06, without phonons or spin–orbit coupling", "program": "our DFT code", "known_error": "In our tests HSE06 left no gap in two magnets that are measured to have one of about 1 eV or more."}, "notes": ["The calculation keeps the crystal's symmetry, so it could miss a gap that needs orbitals or charges to order, or atoms to pair.", "The remaining notes are on the crystal's structure and ground state.", "Without a U, r²SCAN+rVV10 can turn an insulating sulfide or selenide with moments into a metal, as r²SCAN did GaV₄S₈ in our tests, though most such metals had no gap in HSE06 either.", "r²SCAN+rVV10 can give a metal moments that are too large, or that the real one lacks, and can choose the wrong order."], "caution": "The crystal's structure or ground state is in some doubt; see the notes after the results.", "structure": {"cell": {"a": 3.657, "c": 39.89}, "sites": [["Ge", "6c", 0, 0, 0.241], ["V", "3a", 0, 0, 0], ["Se", "6c", 0, 0, 0.1273], ["Se", "6c", 0, 0, 0.3695]], "relaxed_in": "r²SCAN+rVV10", "starting_structure": "a calculated one from the Alexandria database"}, "values": {"band_gap_eV": 0.0}, "ground_state": {"method": "r²SCAN+rVV10", "program": "our DFT code", "energy_above_hull_meV_per_atom": 41, "band_gap_eV": 0.0, "magnetic_order": "antiferromagnetic"}, "repeats": [{"of": "relaxation and ground state", "report": ["VASP relaxed Ge₂VSe₄ again in r²SCAN+rVV10, from our DFT code's structure but with its own starting spins, with VASP's own PAW files and energies of the elements. Our DFT code's values are in brackets.", "It has space group R-3m, with a = 3.659 Å (3.657 Å), c = 39.944 Å (39.890 Å), and no atom shifted by more than 0.005 Å within the cell.", "Formation energy: −0.487 eV per atom (−0.489).", "Volume: 22.05 Å³ per atom (22.00).", "Gap in r²SCAN+rVV10: 0.00 eV (0.00).", "Net moment: 1.71 μB per formula unit (0.00).", "Largest site moment: 1.76 μB (1.77).", "Magnetism: undecided, since the lowest states are too close to rank with confidence. One has opposed spins and no net moment, and the results here are for another, which is ferromagnetic, with a net moment of 1.71 μB per formula unit (μ₀M = 0.129 T). The moments within atomic spheres, whose radii are about 0.4 of each atom's shortest bond and so grow with it, are V 1.76, Se2 −0.11 μB.", "No state is clearly lower than this one, of those found from 15 collinear starts. On one structure close to the final one, rougher runs with fewer k-points give the states these energies in meV per V, by the share of V–V pairs that are opposed: none at 3.63 Å, none at 3.67 Å and all at 13.48 Å, −4.9; parallel, 0; none at 3.63 Å, all at 3.67 Å and none at 13.48 Å, +16.2; all at 3.63 Å, half at 3.67 Å and half at 13.48 Å, +30. With each relaxed and with the full k-points, the best other state lies 2.2 meV per V lower. That is within these runs' error, and here parallel spins are shown.", "The written symmetry leaves electrons in a partly filled degenerate level, so strains that split it were tried too, and led to this state.", "Parallel spins gain 27 meV per V on leaving the crystal's symmetry, under which the electrons share a degenerate level's orbitals equally. That comes from filling some of those orbitals rather than others, together with the distortion, and mostly from the filling if the atoms hardly move.", "That distortion strains the crystal by up to 0.8%, which is averaged out in the structure above.", "VASP gave no result for the gap in HSE06, so that hasn't been repeated."], "run_times": {"this_calculation": ["The learned potential PET-OMat, finite-difference Hessian to precondition DFT's relaxation, 8 runs: from 10 s (7 atoms) to 13 s (14 atoms) on 4 vCPUs (AMD EPYC), summing to 87 s."]}}], "notes_on_the_results": {"notes": ["The remaining notes are on the crystal's structure and ground state.", "A distortion to a lower symmetry strains the crystal by up to 0.8% and shifts atoms by up to 0.03 Å, which is averaged out in the structure that is given."]}, "run_times": {"this_property": ["Our DFT code, HSE06 single point with band energies (14 atoms, 64 k-points, bands at 10 k-points, spin-polarised): 1.9 min on 16 vCPUs (AMD EPYC).", "Our DFT code, HSE06 single point with band energies (14 atoms, 64 k-points, bands at 10 k-points, spin-polarised): 62 s on 32 vCPUs (AMD EPYC).", "Our DFT code, PBEsol+U single point, 4 runs (14 atoms, 16 k-points, spin-polarised): 10 to 24 s each on 4 vCPUs (AMD EPYC), summing to 62 s.", "Our DFT code, PBEsol+U search for the lowest filling of the orbitals (14 atoms, 16 k-points, spin-polarised, light settings): 2.2 min on 4 vCPUs (AMD EPYC).", "Together these used 77 vCPU-minutes."]}}